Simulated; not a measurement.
{"formula": "BaCu2GaS4", "space_group": "I-42m", "property": "band gap", "method": {"name": "HSE06, without phonons or spin–orbit coupling", "program": "dft", "known_error": "In our tests HSE06 left no gap in two magnets that are measured to have one of about 1 eV or more."}, "notes": ["The calculation keeps the crystal's symmetry, so it could miss a gap that needs orbitals or charges to order, or atoms to pair."], "caution": "The crystal's structure or ground state is in some doubt; see the notes after the results.", "structure": {"cell": {"a": 6.403, "c": 8.253}, "sites": [["Ba", "2a", 0, 0, 0], ["Cu", "4d", 0, 0.5, 0.25], ["Ga", "2b", 0, 0, 0.5], ["S", "8i", 0.1986, 0.1986, 0.3301]], "relaxed_in": "r²SCAN", "starting_structure": "a calculated one from the Alexandria database"}, "values": {"band_gap_eV": 0.0, "sizes_of_the_largest_moments_within_atomic_spheres_μB": {"Cu": 0.22}}, "ground_state": {"method": "r²SCAN", "program": "dft", "energy_above_hull_meV_per_atom": 71, "band_gap_eV": 0.0, "magnetic_order": "antiferromagnetic", "kind_of_order_is_decided_in_this_method": false}, "notes_on_the_results": {"notes": ["The remaining notes are on the crystal's structure and ground state.", "The magnetic order is undecided, since the lowest states are too close to rank with confidence. DFT often gives a metal weak moments that the real one lacks, so this one's may not be real."]}, "run_times": {"this_property": ["HSE06 single point with band energies (16 atoms, 54 k-points, bands at 7 k-points, spin-polarised): 2.1 min on 16 vCPUs (Intel Xeon).", "PBEsol+U single point (16 atoms, 8 k-points, spin-polarised): 8 s on 4 vCPUs (Intel Xeon).", "HSE06 single point (16 atoms, 54 k-points, spin-polarised): 61 s on 16 vCPUs (Intel Xeon).", "Together these used 50 vCPU-minutes."]}}